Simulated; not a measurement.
{"formula": "Sc3PTe", "space_group": "P2_1/m", "property": "plasma frequency and Fermi velocity", "method": {"name": "r²SCAN", "program": "The DFT code and BoltzTraP2 26.3.1", "known_error": "In our tests on 28 metals, its plasma frequencies missed the measured ones by 13% in the median and were mostly too high, most of all in the magnets Fe and FeSn, at 1.7 and 2.6 times the measured."}, "notes": ["BoltzTraP2 interpolated the bands from 364 irreducible k-points. The sums over the Fermi surface are at 300 K, without spin–orbit coupling. The plasma frequency is Drude's, unscreened. All electrons are taken to have one mean free path λ, which isn't calculated. Correlations that make electrons heavier are left out.", "These are the figures of the magnetic order that is given, and can change much with that order."], "caution": "The crystal's structure or ground state is in some doubt; see the notes after the results.", "values": {"plasma_frequency_eV": 1.86, "rms_fermi_velocity_1e5_m_per_s": 2.37, "resistivity_times_mean_free_path_1e-16_ohm_m2": 35.3, "lowest_plasma_frequency_eV": 1.54, "highest_plasma_frequency_eV": 2.17, "resistivity_times_mean_free_path_along_best_axis_1e-16_ohm_m2": 26.1, "resistivity_times_mean_free_path_along_worst_axis_1e-16_ohm_m2": 49.4}, "structure": {"cell": {"a": 6.351, "b": 3.942, "c": 8.748, "beta": 95.28}, "sites": [["Sc", "2e", 0.0164, 0.25, 0.1593], ["Sc", "2e", 0.5197, 0.25, 0.1627], ["Sc", "2e", 0.6925, 0.25, 0.5894], ["P", "2e", 0.7392, 0.25, 0.9128], ["Te", "2e", 0.2098, 0.25, 0.6527]], "relaxed_in": "r²SCAN", "starting_structure": "a calculated one from the Alexandria database"}, "ground_state": {"method": "r²SCAN", "program": "dft", "energy_above_hull_meV_per_atom": 55, "magnetic_order": "antiferromagnetic", "kind_of_order_is_decided_in_this_method": false}, "notes_on_the_results": {"notes": ["The plasma frequency is 2.17 eV along b, 1.82 at 13° from c and 1.54 at 13° from the normal to the bc plane, with a root mean square of 1.86. On their own k-mesh, these sums have 0.52 states per eV and atom at the Fermi level.", "The resistivity times λ is 26.1 × 10⁻¹⁶ Ω m² along b, 37.9 at 16° from c and 49.4 at 16° from the normal to the bc plane, with a harmonic mean of 35.3.", "The remaining notes are on the crystal's structure and ground state.", "The magnetic order is undecided, since the lowest states are too close to rank with confidence. DFT often gives a metal weak moments that the real one lacks, so this one's may not be real."]}, "run_times": {"this_property": ["r²SCAN single point with band energies, 5 runs (20 atoms, 220 k-points, spin-polarised): from 57 s (bands at 143 k-points) to 2.2 min (bands at 320 k-points) on 16 vCPUs (AMD EPYC), summing to 7.8 min.", "BoltzTraP2, band interpolation and Boltzmann transport, 3 runs (20 atoms): from 6 s (18 bands, 56 irreducible k-points) to 7 s (20 bands, 364 irreducible k-points) on 4 vCPUs (AMD EPYC), summing to 19 s.", "Together these used 2.1 vCPU-hours."]}}